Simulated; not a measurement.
{"formula": "Sc(NO3)2(OH)·3H2O", "space_group": "P-1", "property": "band gap under pressure", "method": {"name": "r²SCAN+rVV10, from cells of slightly less and more volume with the shape and atoms relaxed, at 0 K", "program": "dft", "known_error": "In our tests of r²SCAN on nine mostly stiff crystals without moments, the gap's dE/d ln V was on average 1.0 eV from the measured one and its dE/dP 7 meV per GPa, though a soft crystal's error per GPa can be many times that."}, "notes": ["Its molecules, chains or layers are only weakly bound to one another, so the modulus, and any slope per GPa, is rough.", "The remaining notes are on the crystal's structure and ground state.", "In a crystal of molecules, the gap in r²SCAN+rVV10 was typically 35 to 45% narrower than by G₀W₀ in our tests."], "caution": "Some of these results are doubtful; see the notes after them.", "values": {"gap_slope_with_pressure_meV_per_GPa": -34.1, "gap_slope_with_log_volume_eV": 0.58, "least_direct_gap_slope_with_log_volume_eV": 0.12, "hydrostatic_bulk_modulus_GPa": 17.0}, "structure": {"cell": {"a": 7.529, "b": 7.319, "c": 8.027, "alpha": 73.95, "beta": 90.89, "gamma": 64.27}, "sites": [["Sc", "2i", 0.1954, 0.3569, 0.1585], ["N", "2i", 0.1607, 0.0686, 0.754], ["N", "2i", 0.4905, 0.3986, 0.3194], ["H", "2i", 0.0066, 0.3118, 0.4555], ["H", "2i", 0.0536, 0.7716, 0.9663], ["H", "2i", 0.1007, 0.4428, 0.6582], ["H", "2i", 0.1671, 0.9703, 0.3135], ["H", "2i", 0.3626, 0.9438, 0.411], ["H", "2i", 0.3724, 0.2047, 0.8952], ["H", "2i", 0.45, 0.8026, 0.9891], ["O", "2i", 0.0138, 0.1235, 0.6424], ["O", "2i", 0.0048, 0.6661, 1.0013], ["O", "2i", 0.0136, 0.4196, 0.3543], ["O", "2i", 0.2028, 0.9185, 0.8924], ["O", "2i", 0.265, 0.0258, 0.3038], ["O", "2i", 0.2647, 0.1659, 0.7242], ["O", "2i", 0.3504, 0.5496, 0.2019], ["O", "2i", 0.3734, 0.5848, 0.6158], ["O", "2i", 0.4047, 0.2528, 0.9886], ["O", "2i", 0.4776, 0.2223, 0.3648]], "relaxed_in": "r²SCAN+rVV10", "starting_structure": "a measured one from the Crystallography Open Database"}, "ground_state": {"method": "r²SCAN+rVV10", "program": "dft", "energy_above_hull_meV_per_atom": 0, "band_gap_eV": 4.12, "magnetic_order": "none"}, "notes_on_the_results": {"notes": ["With 2% less and more volume (steps of 0.02 in ln V), and the shape and atoms relaxed, the pressure changes by +0.37 and −0.31 GPa, which is a bulk modulus of 17.0 GPa. Each 1% of volume changes a by −0.01%, b by 0.72% and c by 0.45%, and the angles too.", "The r²SCAN+rVV10 gap changes by −12 meV when squeezed and by +11 meV when stretched, so dE/d ln V is 0.58 eV and dE/dP is −34.1 meV per GPa.", "The least direct gap changes by −2 meV when squeezed and by +3 meV when stretched, so its dE/d ln V is 0.12 eV and its dE/dP is −6.8 meV per GPa.", "A slope of under 1 eV in the volume is within the method's error, so even its sign is unsure.", "The remaining notes are on the crystal's structure and ground state.", "Its volume ends 6% smaller than in the measured structure from which it began. The calculation leaves out thermal and zero-point expansion."]}, "run_times": {"this_property": ["r²SCAN+rVV10 relaxation in a fixed cell, 11 runs (40 atoms, 120 k-points): from 17 s (1 step) to 1.8 min (8 steps) on 16 vCPUs, summing to 11 min.", "r²SCAN+rVV10 single point with band energies, 3 runs (40 atoms): from 10 s (3×3×3 k-mesh, bands at 49 k-points) to 24 s (36 k-points, bands at 49 k-points) on 16 vCPUs, summing to 49 s.", "Together these used 3.1 vCPU-hours."]}}